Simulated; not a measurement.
{"material": "amorphous Si₀.₈Ti₀.₂O₁.₂₂N₀.₅₂ on 4H-SiC", "family": "amorphous insulators on GaN and silicon carbide", "design": {"channel": "4H-SiC", "host": "Si", "guest": "Ti", "share": 0.2, "nitrogen": 0.3}, "what": "one periodic stack of amorphous Si₀.₈Ti₀.₂O₁.₂₂N₀.₅₂ and 4H-SiC(0001), with two interfaces", "formula": "Ti8C120H24N24O56Si152", "method": "Quenched from the melt with the learned potential PET-MAD, and partly relaxed in r²SCAN with the channel's inner planes held. The barriers use this stack's line-up, HSE06 edges for the channel, and dielectric-dependent PBE0 edges for the vibrating glass. The channel is two mirrored halves, whose backs are capped with hydrogen and face each other across a gap.", "check_against_measurements": {"summary": "Barriers for holes were compared with 18 photoemission values from three groups, mostly of simple oxides on GaN. A change of insulator within one group's values was 0.63 eV off, against 1.03 eV for predicting no change, but among the metal oxides alone it was hardly better than predicting no change. Barriers for electrons failed the same check (1.6 eV off, no better than no change), and oxynitrides, the interface's own dipole and the other properties are unchecked.", "properties": {"barrier for holes": {"bar": "missed, with an error in a change of 0.63 eV, where 0.5 was allowed and predicting no change gives 1.03", "least_change_taken_as_resolved": "0.65 eV"}}, "failed": {"barrier for electrons": "an error in a change of 1.63 eV, against a bar of 0.50 and 1.60 for predicting no change"}}, "known_limit": "Against 12 measured cases on GaN and SiC, ten of this method's conduction edges were within about 0.8 eV, as often high as low. MgO's was about 3 eV too low, and that of an oxide of Al and Ti 1.5 eV too high. So a change in the barrier for electrons between insulators was no better than predicting none.", "caveats": ["By our own rule, a cell is partly crystallised if its cations' strongest Bragg peak is over half a perfect crystal's. Glassy ones have 0.15 to 0.4 of it, and some lie between.", "The hybrid's gaps of these glasses can miss those of real films by about 2 eV either way. Silica's is 9.9 eV against a measured 8.9 (Afanas'ev and Stesmans, 2000), and MgO's barriers on GaN are 2.3 eV for holes and 0.1 for electrons, against a measured 1.2 and 2.8 (Supardan and colleagues, 2019)."], "against_photoemission": "This very pair wasn't compared. In the check's SiO₂ on 4H-SiC, the insulator's conduction edge over the channel's valence edge is 0.13 eV above one group's measured value, and the barrier for holes is 0.88 eV above one group's measured value. Nitrogen moves the valence edge, and this design may miss by another amount.", "quench_ps": 13.8, "partly_crystallised": false, "strongest_bragg_peak_of_the_cations": 0.251, "barriers_ev": {"electrons": 1.103, "holes": 1.204}, "r2scan_gap_at_one_k_point_ev": 1.377, "largest_force_left_ev_angstrom": 0.053, "structure_from_learned_potential": {"lattice_angstrom": [[9.228, 5.328, 0.0], [-9.228, 5.328, 0.0], [0.0, 0.0, 45.331]], "sites_fractional": [["Si", 0.9912, 0.4959, 0.6054], ["Si", 0.1677, 0.8322, 0.6051], ["Si", 0.0024, 0.0059, 0.6042], ["Si", 0.1654, 0.3304, 0.6031], ["Si", 0.334, 0.6671, 0.6059], ["Si", 0.3288, 0.1608, 0.6064], ["Si", 0.4985, 0.5046, 0.6043], ["Si", 0.668, 0.8375, 0.6028], ["Si", 0.5, 0.0022, 0.6042], ["Si", 0.6587, 0.337, 0.6068], ["Si", 0.8346, 0.6737, 0.6044], ["Si", 0.8308, 0.1687, 0.6021], ["C", 0.1644, 0.6627, 0.5923], ["C", 0.3331, 0.997, 0.5907], ["C", 0.1666, 0.1665, 0.5897], ["C", 0.3309, 0.5013, 0.591], ["C", 0.4979, 0.8332, 0.5906], ["C", 0.495, 0.3345, 0.5919], ["C", 0.667, 0.6698, 0.5905], ["C", 0.835, 0.0025, 0.5896], ["C", 0.664, 0.1721, 0.5907], ["C", 0.8285, 0.5019, 0.5918], ["C", 0.0033, 0.8382, 0.5912], ["C", 0.9988, 0.3346, 0.5906], ["Si", 0.1666, 0.6657, 0.5496], ["Si", 0.3333, 0.9994, 0.5492], ["Si", 0.1668, 0.1663, 0.5487], ["Si", 0.3329, 0.5004, 0.549], ["Si", 0.4989, 0.8329, 0.5489], ["Si", 0.4991, 0.3333, 0.5497], ["Si", 0.6668, 0.6671, 0.5488], ["Si", 0.834, 0.0003, 0.5483], ["Si", 0.6656, 0.1682, 0.549], ["Si", 0.8319, 0.4999, 0.5495], ["Si", 0.0011, 0.8348, 0.5492], ["Si", 0.9999, 0.3338, 0.5488], ["C", 0.1667, 0.5, 0.5352], ["C", 0.3333, 0.8333, 0.5352], ["C", 0.1667, 1.0, 0.5352], ["C", 0.3333, 0.3333, 0.5352], ["C", 0.5, 0.6667, 0.5352], ["C", 0.5, 0.1667, 0.5352], ["C", 0.6667, 0.5, 0.5352], ["C", 0.8333, 0.8333, 0.5352], ["C", 0.6667, 1.0, 0.5352], ["C", 0.8333, 0.3333, 0.5352], ["C", 0.0, 0.6667, 0.5352], ["C", 0.0, 0.1667, 0.5352], ["Si", 0.1667, 0.5, 0.4935], ["Si", 0.3333, 0.8333, 0.4935], ["Si", 0.1667, 1.0, 0.4935], ["Si", 0.3333, 0.3333, 0.4935], ["Si", 0.5, 0.6667, 0.4935], ["Si", 0.5, 0.1667, 0.4935], ["Si", 0.6667, 0.5, 0.4935], ["Si", 0.8333, 0.8333, 0.4935], ["Si", 0.6667, 1.0, 0.4935], ["Si", 0.8333, 0.3333, 0.4935], ["Si", 0.0, 0.6667, 0.4935], ["Si", 0.0, 0.1667, 0.4935], ["C", 0.1667, 0.6667, 0.4795], ["C", 0.3333, 0.0, 0.4795], ["C", 0.1667, 0.1667, 0.4795], ["C", 0.3333, 0.5, 0.4795], ["C", 0.5, 0.8333, 0.4795], ["C", 0.5, 0.3333, 0.4795], ["C", 0.6667, 0.6667, 0.4795], ["C", 0.8333, 0.0, 0.4795], ["C", 0.6667, 0.1667, 0.4795], ["C", 0.8333, 0.5, 0.4795], ["C", 0.0, 0.8333, 0.4795], ["C", 0.0, 0.3333, 0.4795], ["Si", 0.1667, 0.6667, 0.4379], ["Si", 0.3333, 0.0, 0.4379], ["Si", 0.1667, 0.1667, 0.4379], ["Si", 0.3333, 0.5, 0.4379], ["Si", 0.5, 0.8333, 0.4379], ["Si", 0.5, 0.3333, 0.4379], ["Si", 0.6667, 0.6667, 0.4379], ["Si", 0.8333, 0.0, 0.4379], ["Si", 0.6667, 0.1667, 0.4379], ["Si", 0.8333, 0.5, 0.4379], ["Si", 0.0, 0.8333, 0.4379], ["Si", 0.0, 0.3333, 0.4379], ["C", 1.0, 0.5, 0.4241], ["C", 0.1667, 0.8333, 0.4241], ["C", 0.0, 0.0, 0.4241], ["C", 0.1667, 0.3333, 0.4241], ["C", 0.3333, 0.6667, 0.4241], ["C", 0.3333, 0.1667, 0.4241], ["C", 0.5, 0.5, 0.4241], ["C", 0.6667, 0.8333, 0.4241], ["C", 0.5, 1.0, 0.4241], ["C", 0.6667, 0.3333, 0.4241], ["C", 0.8333, 0.6667, 0.4241], ["C", 0.8333, 0.1667, 0.4241], ["Si", 1.0, 0.5, 0.3824], ["Si", 0.1667, 0.8333, 0.3824], ["Si", 0.0, 0.0, 0.3824], ["Si", 0.1667, 0.3333, 0.3824], ["Si", 0.3333, 0.6667, 0.3824], ["Si", 0.3333, 0.1667, 0.3824], ["Si", 0.5, 0.5, 0.3824], ["Si", 0.6667, 0.8333, 0.3824], ["Si", 0.5, 1.0, 0.3824], ["Si", 0.6667, 0.3333, 0.3824], ["Si", 0.8333, 0.6667, 0.3824], ["Si", 0.8333, 0.1667, 0.3824], ["C", 0.1667, 0.6667, 0.3685], ["C", 0.3333, 0.0, 0.3685], ["C", 0.1667, 0.1667, 0.3685], ["C", 0.3333, 0.5, 0.3685], ["C", 0.5, 0.8333, 0.3685], ["C", 0.5, 0.3333, 0.3685], ["C", 0.6667, 0.6667, 0.3685], ["C", 0.8333, 0.0, 0.3685], ["C", 0.6667, 0.1667, 0.3685], ["C", 0.8333, 0.5, 0.3685], ["C", 0.0, 0.8333, 0.3685], ["C", 0.0, 0.3333, 0.3685], ["H", 0.1667, 0.6667, 0.3448], ["H", 0.3333, 0.0, 0.3448], ["H", 0.1667, 0.1667, 0.3448], ["H", 0.3333, 0.5, 0.3448], ["H", 0.5, 0.8333, 0.3448], ["H", 0.5, 0.3333, 0.3448], ["H", 0.6667, 0.6667, 0.3448], ["H", 0.8333, 0.0, 0.3448], ["H", 0.6667, 0.1667, 0.3448], ["H", 0.8333, 0.5, 0.3448], ["H", 0.0, 0.8333, 0.3448], ["H", 0.0, 0.3333, 0.3448], ["Si", 0.0063, 0.5046, 0.9993], ["Si", 0.1635, 0.8387, 0.9993], ["Si", 0.0048, 0.0027, 0.9995], ["Si", 0.1666, 0.333, 0.0021], ["Si", 0.3331, 0.6697, 0.9981], ["Si", 0.3405, 0.1774, 0.9994], ["Si", 0.5037, 0.5034, 0.0013], ["Si", 0.6656, 0.832, 0.0021], ["Si", 0.5008, 0.0001, 0.0023], ["Si", 0.6707, 0.3359, 0.9987], ["Si", 0.8328, 0.6685, 0.0009], ["Si", 0.8368, 0.1682, 0.9978], ["C", 0.1691, 0.673, 0.0126], ["C", 0.3332, 0.0046, 0.0126], ["C", 0.1704, 0.1682, 0.0142], ["C", 0.3342, 0.5032, 0.0132], ["C", 0.498, 0.832, 0.0151], ["C", 0.5059, 0.3375, 0.014], ["C", 0.6682, 0.6681, 0.0159], ["C", 0.8363, 0.0025, 0.0127], ["C", 0.6702, 0.169, 0.0129], ["C", 0.8373, 0.5016, 0.013], ["C", 0.9999, 0.8357, 0.0144], ["C", 0.9991, 0.3348, 0.014], ["Si", 0.1672, 0.668, 0.0551], ["Si", 0.3327, 0.0007, 0.0552], ["Si", 0.1674, 0.1666, 0.0557], ["Si", 0.3337, 0.5014, 0.0554], ["Si", 0.499, 0.8321, 0.0561], ["Si", 0.5013, 0.3339, 0.0556], ["Si", 0.6671, 0.6669, 0.0564], ["Si", 0.8343, 0.0009, 0.0551], ["Si", 0.6681, 0.1677, 0.0552], ["Si", 0.834, 0.4998, 0.0552], ["Si", 0.9999, 0.8338, 0.0557], ["Si", 0.9989, 0.3333, 0.0555], ["C", 0.1667, 0.5, 0.0693], ["C", 0.3333, 0.8333, 0.0693], ["C", 0.1667, 1.0, 0.0693], ["C", 0.3333, 0.3333, 0.0693], ["C", 0.5, 0.6667, 0.0693], ["C", 0.5, 0.1667, 0.0693], ["C", 0.6667, 0.5, 0.0693], ["C", 0.8333, 0.8333, 0.0693], ["C", 0.6667, 1.0, 0.0693], ["C", 0.8333, 0.3333, 0.0693], ["C", 0.0, 0.6667, 0.0693], ["C", 0.0, 0.1667, 0.0693], ["Si", 0.1667, 0.5, 0.1111], ["Si", 0.3333, 0.8333, 0.1111], ["Si", 0.1667, 1.0, 0.1111], ["Si", 0.3333, 0.3333, 0.1111], ["Si", 0.5, 0.6667, 0.1111], ["Si", 0.5, 0.1667, 0.1111], ["Si", 0.6667, 0.5, 0.1111], ["Si", 0.8333, 0.8333, 0.1111], ["Si", 0.6667, 1.0, 0.1111], ["Si", 0.8333, 0.3333, 0.1111], ["Si", 0.0, 0.6667, 0.1111], ["Si", 0.0, 0.1667, 0.1111], ["C", 0.1667, 0.6667, 0.125], ["C", 0.3333, 0.0, 0.125], ["C", 0.1667, 0.1667, 0.125], ["C", 0.3333, 0.5, 0.125], ["C", 0.5, 0.8333, 0.125], ["C", 0.5, 0.3333, 0.125], ["C", 0.6667, 0.6667, 0.125], ["C", 0.8333, 0.0, 0.125], ["C", 0.6667, 0.1667, 0.125], ["C", 0.8333, 0.5, 0.125], ["C", 0.0, 0.8333, 0.125], ["C", 0.0, 0.3333, 0.125], ["Si", 0.1667, 0.6667, 0.1666], ["Si", 0.3333, 0.0, 0.1666], ["Si", 0.1667, 0.1667, 0.1666], ["Si", 0.3333, 0.5, 0.1666], ["Si", 0.5, 0.8333, 0.1666], ["Si", 0.5, 0.3333, 0.1666], ["Si", 0.6667, 0.6667, 0.1666], ["Si", 0.8333, 0.0, 0.1666], ["Si", 0.6667, 0.1667, 0.1666], ["Si", 0.8333, 0.5, 0.1666], ["Si", 0.0, 0.8333, 0.1666], ["Si", 0.0, 0.3333, 0.1666], ["C", 1.0, 0.5, 0.1804], ["C", 0.1667, 0.8333, 0.1804], ["C", 0.0, 0.0, 0.1804], ["C", 0.1667, 0.3333, 0.1804], ["C", 0.3333, 0.6667, 0.1804], ["C", 0.3333, 0.1667, 0.1804], ["C", 0.5, 0.5, 0.1804], ["C", 0.6667, 0.8333, 0.1804], ["C", 0.5, 1.0, 0.1804], ["C", 0.6667, 0.3333, 0.1804], ["C", 0.8333, 0.6667, 0.1804], ["C", 0.8333, 0.1667, 0.1804], ["Si", 1.0, 0.5, 0.2222], ["Si", 0.1667, 0.8333, 0.2222], ["Si", 0.0, 0.0, 0.2222], ["Si", 0.1667, 0.3333, 0.2222], ["Si", 0.3333, 0.6667, 0.2222], ["Si", 0.3333, 0.1667, 0.2222], ["Si", 0.5, 0.5, 0.2222], ["Si", 0.6667, 0.8333, 0.2222], ["Si", 0.5, 1.0, 0.2222], ["Si", 0.6667, 0.3333, 0.2222], ["Si", 0.8333, 0.6667, 0.2222], ["Si", 0.8333, 0.1667, 0.2222], ["C", 0.1667, 0.6667, 0.2361], ["C", 0.3333, 0.0, 0.2361], ["C", 0.1667, 0.1667, 0.2361], ["C", 0.3333, 0.5, 0.2361], ["C", 0.5, 0.8333, 0.2361], ["C", 0.5, 0.3333, 0.2361], ["C", 0.6667, 0.6667, 0.2361], ["C", 0.8333, 0.0, 0.2361], ["C", 0.6667, 0.1667, 0.2361], ["C", 0.8333, 0.5, 0.2361], ["C", 0.0, 0.8333, 0.2361], ["C", 0.0, 0.3333, 0.2361], ["H", 0.1667, 0.6667, 0.2597], ["H", 0.3333, 0.0, 0.2597], ["H", 0.1667, 0.1667, 0.2597], ["H", 0.3333, 0.5, 0.2597], ["H", 0.5, 0.8333, 0.2597], ["H", 0.5, 0.3333, 0.2597], ["H", 0.6667, 0.6667, 0.2597], ["H", 0.8333, 0.0, 0.2597], ["H", 0.6667, 0.1667, 0.2597], ["H", 0.8333, 0.5, 0.2597], ["H", 0.0, 0.8333, 0.2597], ["H", 0.0, 0.3333, 0.2597], ["O", 0.8142, 0.1513, 0.638], ["O", 0.9442, 0.0754, 0.7731], ["O", 0.2542, 0.1239, 0.8028], ["Si", 0.4415, 0.6086, 0.6636], ["N", 0.9701, 0.8218, 0.9153], ["N", 0.1573, 0.7042, 0.9114], ["Ti", 0.1832, 0.7454, 0.6796], ["Si", 0.6834, 0.3297, 0.9266], ["N", 0.3221, 0.0281, 0.747], ["Si", 0.2936, 0.1025, 0.6769], ["Ti", 0.9665, 0.812, 0.6698], ["N", 0.8167, 0.6676, 0.9636], ["Si", 0.7489, 0.0843, 0.928], ["Si", 0.6182, 0.335, 0.6791], ["N", 0.0304, 0.5045, 0.9608], ["O", 0.2483, 0.654, 0.7917], ["O", 0.5078, 0.8407, 0.8201], ["Si", 0.662, 0.6648, 0.9519], ["Ti", 0.1793, 0.6118, 0.7527], ["Si", 0.7818, 0.96, 0.8757], ["N", 0.3124, 0.1325, 0.6416], ["O", 0.8368, 0.6623, 0.867], ["O", 0.6418, 0.7969, 0.8729], ["Si", 0.3562, 0.2187, 0.9278], ["O", 0.4516, 0.4114, 0.7977], ["Si", 0.9375, 0.4746, 0.6764], ["O", 0.1366, 0.8404, 0.9626], ["N", 0.7022, 0.0144, 0.6884], ["O", 0.6701, 0.8625, 0.6389], ["O", 0.1125, 0.8433, 0.8653], ["O", 0.2757, 0.2792, 0.752], ["Si", 0.5422, 0.337, 0.873], ["O", 0.9189, 0.3119, 0.8351], ["Si", 0.7433, 0.1695, 0.7091], ["O", 0.0036, 0.5543, 0.8647], ["O", 0.8453, 0.7028, 0.6399], ["O", 0.6421, 0.6529, 0.9172], ["O", 0.8643, 0.8645, 0.6932], ["O", 0.851, 0.1739, 0.735], ["O", 0.5318, 0.302, 0.7524], ["O", 0.404, 0.2385, 0.8528], ["O", 0.526, 0.0033, 0.6406], ["O", 0.5025, 0.5376, 0.6396], ["O", 0.6729, 0.3315, 0.9624], ["O", 0.2976, 0.3192, 0.9148], ["Ti", 0.9533, 0.6536, 0.9346], ["Si", 0.7487, 0.2223, 0.8464], ["Si", 0.2454, 0.4127, 0.8957], ["N", 0.178, 0.9208, 0.6912], ["O", 0.5868, 0.9361, 0.9215], ["N", 0.8598, 0.1808, 0.9588], ["Ti", 0.1056, 0.2587, 0.7668], ["O", 0.9588, 0.471, 0.6408], ["Si", 0.474, 0.1588, 0.7311], ["O", 0.3598, 0.2056, 0.9638], ["N", 0.1264, 0.4174, 0.7431], ["O", 0.5139, 0.5323, 0.7429], ["O", 0.0025, 0.02, 0.642], ["O", 0.5221, 0.5172, 0.9655], ["O", 0.2615, 0.7573, 0.7205], ["N", 0.1534, 0.3249, 0.8049], ["Si", 0.5078, 0.8433, 0.9509], ["Si", 0.0248, 0.3394, 0.9487], ["O", 0.266, 0.729, 0.8497], ["O", 0.2306, 0.0532, 0.9205], ["Si", 0.6749, 0.0089, 0.6521], ["O", 0.0266, 0.0083, 0.9633], ["N", 0.3513, 0.4758, 0.6903], ["O", 0.5047, 0.9816, 0.9668], ["O", 0.3485, 0.6683, 0.6441], ["Si", 0.7931, 0.033, 0.7572], ["O", 0.6427, 0.3447, 0.6432], ["Ti", 0.1571, 0.3852, 0.7035], ["O", 0.5578, 0.4986, 0.8698], ["Ti", 0.3113, 0.2861, 0.8235], ["N", 0.9776, 0.6507, 0.6852], ["N", 0.8157, 0.4947, 0.913], ["O", 0.0385, 0.6455, 0.7505], ["Ti", 0.1512, 0.8508, 0.735], ["N", 0.7781, 0.3294, 0.6906], ["O", 0.1585, 0.8058, 0.6409], ["Si", 0.5514, 0.996, 0.8039], ["N", 0.6411, 0.8088, 0.9646], ["O", 0.3869, 0.5795, 0.8927], ["O", 0.102, 0.8775, 0.774], ["O", 0.1861, 0.1675, 0.6874], ["N", 0.7087, 0.3503, 0.8615], ["Si", 0.2644, 0.0, 0.7834], ["N", 0.3682, 0.9436, 0.8016], ["Si", 0.0928, 0.9408, 0.9397], ["Si", 0.1845, 0.6006, 0.9351], ["O", 0.8441, 0.0362, 0.9081], ["O", 0.0, 0.2288, 0.6841], ["O", 0.7311, 0.2153, 0.9148], ["O", 0.725, 0.8862, 0.7375], ["O", 0.1017, 0.5117, 0.6873], ["Si", 0.5581, 0.6339, 0.8867], ["N", 0.1245, 0.4303, 0.9179], ["O", 0.665, 0.0158, 0.7786], ["O", 0.1592, 0.3125, 0.639], ["O", 0.6213, 0.4782, 0.6934], ["N", 0.5199, 0.2814, 0.9101], ["Si", 0.9608, 0.826, 0.8774], ["N", 0.5729, 0.7079, 0.6907], ["O", 0.7474, 0.0788, 0.8607], ["N", 0.1869, 0.3408, 0.8617], ["O", 0.6016, 0.1212, 0.7296], ["N", 0.4599, 0.1936, 0.6943], ["N", 0.339, 0.6904, 0.9581], ["Si", 0.0826, 0.1749, 0.6616], ["Si", 0.7157, 0.8687, 0.7019], ["Si", 0.3315, 0.7776, 0.8166], ["O", 0.9184, 0.9424, 0.8641], ["Si", 0.8426, 0.5151, 0.8752], ["O", 0.1499, 0.3239, 0.9666], ["Si", 0.078, 0.3338, 0.8357], ["Si", 0.1458, 0.7124, 0.8739], ["O", 0.6296, 0.1507, 0.8208], ["Si", 0.4441, 0.3829, 0.7623], ["Si", 0.5207, 0.5413, 0.7072]]}, "structure_after_r2scan": {"lattice_angstrom": [[9.228, 5.328, 0.0], [-9.228, 5.328, 0.0], [0.0, 0.0, 45.331]], "sites_fractional": [["Si", 0.9904, 0.4929, 0.6055], ["Si", 0.1656, 0.8292, 0.6053], ["Si", 0.0003, 0.003, 0.6038], ["Si", 0.1644, 0.3277, 0.6032], ["Si", 0.3328, 0.6642, 0.6059], ["Si", 0.3274, 0.1577, 0.6063], ["Si", 0.4972, 0.5018, 0.6042], ["Si", 0.6663, 0.8343, 0.6026], ["Si", 0.4993, 0.9994, 0.6041], ["Si", 0.6579, 0.3337, 0.6066], ["Si", 0.8328, 0.6701, 0.6043], ["Si", 0.8296, 0.1658, 0.6021], ["C", 0.1632, 0.6604, 0.5925], ["C", 0.3319, 0.9945, 0.5908], ["C", 0.1656, 0.1642, 0.5896], ["C", 0.3296, 0.4987, 0.591], ["C", 0.4965, 0.8304, 0.5905], ["C", 0.4941, 0.3321, 0.5919], ["C", 0.6657, 0.6671, 0.5904], ["C", 0.8332, 0.9998, 0.5894], ["C", 0.6632, 0.1697, 0.5906], ["C", 0.828, 0.4992, 0.5918], ["C", 0.0015, 0.8355, 0.5912], ["C", 0.998, 0.3322, 0.5907], ["Si", 0.1664, 0.6653, 0.5498], ["Si", 0.3331, 0.9988, 0.5493], ["Si", 0.1667, 0.1659, 0.5488], ["Si", 0.3325, 0.4998, 0.5491], ["Si", 0.4985, 0.8323, 0.5489], ["Si", 0.4987, 0.3328, 0.5498], ["Si", 0.6667, 0.6666, 0.5488], ["Si", 0.8338, 0.9999, 0.5484], ["Si", 0.6655, 0.1678, 0.549], ["Si", 0.8318, 0.4994, 0.5496], ["Si", 0.0008, 0.8343, 0.5492], ["Si", 0.9997, 0.3333, 0.5489], ["C", 0.1667, 0.5, 0.5352], ["C", 0.3333, 0.8333, 0.5352], ["C", 0.1667, 1.0, 0.5352], ["C", 0.3333, 0.3333, 0.5352], ["C", 0.5, 0.6667, 0.5352], ["C", 0.5, 0.1667, 0.5352], ["C", 0.6667, 0.5, 0.5352], ["C", 0.8333, 0.8333, 0.5352], ["C", 0.6667, 1.0, 0.5352], ["C", 0.8333, 0.3333, 0.5352], ["C", 0.0, 0.6667, 0.5352], ["C", 0.0, 0.1667, 0.5352], ["Si", 0.1667, 0.5, 0.4935], ["Si", 0.3333, 0.8333, 0.4935], ["Si", 0.1667, 1.0, 0.4935], ["Si", 0.3333, 0.3333, 0.4935], ["Si", 0.5, 0.6667, 0.4935], ["Si", 0.5, 0.1667, 0.4935], ["Si", 0.6667, 0.5, 0.4935], ["Si", 0.8333, 0.8333, 0.4935], ["Si", 0.6667, 1.0, 0.4935], ["Si", 0.8333, 0.3333, 0.4935], ["Si", 0.0, 0.6667, 0.4935], ["Si", 0.0, 0.1667, 0.4935], ["C", 0.1667, 0.6667, 0.4795], ["C", 0.3333, 0.0, 0.4795], ["C", 0.1667, 0.1667, 0.4795], ["C", 0.3333, 0.5, 0.4795], ["C", 0.5, 0.8333, 0.4795], ["C", 0.5, 0.3333, 0.4795], ["C", 0.6667, 0.6667, 0.4795], ["C", 0.8333, 0.0, 0.4795], ["C", 0.6667, 0.1667, 0.4795], ["C", 0.8333, 0.5, 0.4795], ["C", 0.0, 0.8333, 0.4795], ["C", 0.0, 0.3333, 0.4795], ["Si", 0.1667, 0.6667, 0.4379], ["Si", 0.3333, 0.0, 0.4379], ["Si", 0.1667, 0.1667, 0.4379], ["Si", 0.3333, 0.5, 0.4379], ["Si", 0.5, 0.8333, 0.4379], ["Si", 0.5, 0.3333, 0.4379], ["Si", 0.6667, 0.6667, 0.4379], ["Si", 0.8333, 0.0, 0.4379], ["Si", 0.6667, 0.1667, 0.4379], ["Si", 0.8333, 0.5, 0.4379], ["Si", 0.0, 0.8333, 0.4379], ["Si", 0.0, 0.3333, 0.4379], ["C", 1.0, 0.5, 0.4241], ["C", 0.1667, 0.8333, 0.4241], ["C", 0.0, 0.0, 0.4241], ["C", 0.1667, 0.3333, 0.4241], ["C", 0.3333, 0.6667, 0.4241], ["C", 0.3333, 0.1667, 0.4241], ["C", 0.5, 0.5, 0.4241], ["C", 0.6667, 0.8333, 0.4241], ["C", 0.5, 1.0, 0.4241], ["C", 0.6667, 0.3333, 0.4241], ["C", 0.8333, 0.6667, 0.4241], ["C", 0.8333, 0.1667, 0.4241], ["Si", 1.0, 0.5, 0.3824], ["Si", 0.1667, 0.8333, 0.3824], ["Si", 0.0, 0.0, 0.3824], ["Si", 0.1667, 0.3333, 0.3824], ["Si", 0.3333, 0.6667, 0.3824], ["Si", 0.3333, 0.1667, 0.3824], ["Si", 0.5, 0.5, 0.3824], ["Si", 0.6667, 0.8333, 0.3824], ["Si", 0.5, 1.0, 0.3824], ["Si", 0.6667, 0.3333, 0.3824], ["Si", 0.8333, 0.6667, 0.3824], ["Si", 0.8333, 0.1667, 0.3824], ["C", 0.1667, 0.6667, 0.3685], ["C", 0.3333, 0.0, 0.3685], ["C", 0.1667, 0.1667, 0.3685], ["C", 0.3333, 0.5, 0.3685], ["C", 0.5, 0.8333, 0.3685], ["C", 0.5, 0.3333, 0.3685], ["C", 0.6667, 0.6667, 0.3685], ["C", 0.8333, 0.0, 0.3685], ["C", 0.6667, 0.1667, 0.3685], ["C", 0.8333, 0.5, 0.3685], ["C", 0.0, 0.8333, 0.3685], ["C", 0.0, 0.3333, 0.3685], ["H", 0.1667, 0.6667, 0.3448], ["H", 0.3333, 0.0, 0.3448], ["H", 0.1667, 0.1667, 0.3448], ["H", 0.3333, 0.5, 0.3448], ["H", 0.5, 0.8333, 0.3448], ["H", 0.5, 0.3333, 0.3448], ["H", 0.6667, 0.6667, 0.3448], ["H", 0.8333, 0.0, 0.3448], ["H", 0.6667, 0.1667, 0.3448], ["H", 0.8333, 0.5, 0.3448], ["H", 0.0, 0.8333, 0.3448], ["H", 0.0, 0.3333, 0.3448], ["Si", 0.007, 0.5037, 0.9993], ["Si", 0.1637, 0.8368, 0.9993], ["Si", 0.0059, 0.0014, 0.9993], ["Si", 0.1671, 0.3316, 0.0021], ["Si", 0.334, 0.6686, 0.9981], ["Si", 0.341, 0.1757, 0.9994], ["Si", 0.5033, 0.5015, 0.0013], ["Si", 0.6663, 0.8309, 0.0019], ["Si", 0.5018, 0.9994, 0.002], ["Si", 0.6709, 0.3344, 0.9986], ["Si", 0.8329, 0.6668, 0.001], ["Si", 0.8373, 0.1668, 0.9977], ["C", 0.1698, 0.6719, 0.0127], ["C", 0.3338, 0.0031, 0.0124], ["C", 0.171, 0.1673, 0.0141], ["C", 0.3344, 0.5018, 0.0132], ["C", 0.499, 0.8316, 0.015], ["C", 0.5062, 0.3363, 0.014], ["C", 0.6681, 0.6668, 0.0159], ["C", 0.837, 0.0011, 0.0125], ["C", 0.6704, 0.168, 0.0129], ["C", 0.8376, 0.5001, 0.0129], ["C", 0.0003, 0.8344, 0.0144], ["C", 0.9999, 0.3338, 0.014], ["Si", 0.1673, 0.6678, 0.055], ["Si", 0.3327, 0.0004, 0.0551], ["Si", 0.1675, 0.1663, 0.0556], ["Si", 0.3337, 0.5011, 0.0553], ["Si", 0.499, 0.8319, 0.056], ["Si", 0.5014, 0.3338, 0.0555], ["Si", 0.667, 0.6666, 0.0564], ["Si", 0.8343, 0.0005, 0.055], ["Si", 0.6682, 0.1674, 0.0551], ["Si", 0.834, 0.4995, 0.055], ["Si", 0.9998, 0.8335, 0.0556], ["Si", 0.9988, 0.333, 0.0555], ["C", 0.1667, 0.5, 0.0693], ["C", 0.3333, 0.8333, 0.0693], ["C", 0.1667, 1.0, 0.0693], ["C", 0.3333, 0.3333, 0.0693], ["C", 0.5, 0.6667, 0.0693], ["C", 0.5, 0.1667, 0.0693], ["C", 0.6667, 0.5, 0.0693], ["C", 0.8333, 0.8333, 0.0693], ["C", 0.6667, 1.0, 0.0693], ["C", 0.8333, 0.3333, 0.0693], ["C", 0.0, 0.6667, 0.0693], ["C", 0.0, 0.1667, 0.0693], ["Si", 0.1667, 0.5, 0.1111], ["Si", 0.3333, 0.8333, 0.1111], ["Si", 0.1667, 1.0, 0.1111], ["Si", 0.3333, 0.3333, 0.1111], ["Si", 0.5, 0.6667, 0.1111], ["Si", 0.5, 0.1667, 0.1111], ["Si", 0.6667, 0.5, 0.1111], ["Si", 0.8333, 0.8333, 0.1111], ["Si", 0.6667, 1.0, 0.1111], ["Si", 0.8333, 0.3333, 0.1111], ["Si", 0.0, 0.6667, 0.1111], ["Si", 0.0, 0.1667, 0.1111], ["C", 0.1667, 0.6667, 0.125], ["C", 0.3333, 0.0, 0.125], ["C", 0.1667, 0.1667, 0.125], ["C", 0.3333, 0.5, 0.125], ["C", 0.5, 0.8333, 0.125], ["C", 0.5, 0.3333, 0.125], ["C", 0.6667, 0.6667, 0.125], ["C", 0.8333, 0.0, 0.125], ["C", 0.6667, 0.1667, 0.125], ["C", 0.8333, 0.5, 0.125], ["C", 0.0, 0.8333, 0.125], ["C", 0.0, 0.3333, 0.125], ["Si", 0.1667, 0.6667, 0.1666], ["Si", 0.3333, 0.0, 0.1666], ["Si", 0.1667, 0.1667, 0.1666], ["Si", 0.3333, 0.5, 0.1666], ["Si", 0.5, 0.8333, 0.1666], ["Si", 0.5, 0.3333, 0.1666], ["Si", 0.6667, 0.6667, 0.1666], ["Si", 0.8333, 0.0, 0.1666], ["Si", 0.6667, 0.1667, 0.1666], ["Si", 0.8333, 0.5, 0.1666], ["Si", 0.0, 0.8333, 0.1666], ["Si", 0.0, 0.3333, 0.1666], ["C", 1.0, 0.5, 0.1804], ["C", 0.1667, 0.8333, 0.1804], ["C", 0.0, 0.0, 0.1804], ["C", 0.1667, 0.3333, 0.1804], ["C", 0.3333, 0.6667, 0.1804], ["C", 0.3333, 0.1667, 0.1804], ["C", 0.5, 0.5, 0.1804], ["C", 0.6667, 0.8333, 0.1804], ["C", 0.5, 1.0, 0.1804], ["C", 0.6667, 0.3333, 0.1804], ["C", 0.8333, 0.6667, 0.1804], ["C", 0.8333, 0.1667, 0.1804], ["Si", 1.0, 0.5, 0.2222], ["Si", 0.1667, 0.8333, 0.2222], ["Si", 0.0, 0.0, 0.2222], ["Si", 0.1667, 0.3333, 0.2222], ["Si", 0.3333, 0.6667, 0.2222], ["Si", 0.3333, 0.1667, 0.2222], ["Si", 0.5, 0.5, 0.2222], ["Si", 0.6667, 0.8333, 0.2222], ["Si", 0.5, 1.0, 0.2222], ["Si", 0.6667, 0.3333, 0.2222], ["Si", 0.8333, 0.6667, 0.2222], ["Si", 0.8333, 0.1667, 0.2222], ["C", 0.1667, 0.6667, 0.2361], ["C", 0.3333, 0.0, 0.2361], ["C", 0.1667, 0.1667, 0.2361], ["C", 0.3333, 0.5, 0.2361], ["C", 0.5, 0.8333, 0.2361], ["C", 0.5, 0.3333, 0.2361], ["C", 0.6667, 0.6667, 0.2361], ["C", 0.8333, 0.0, 0.2361], ["C", 0.6667, 0.1667, 0.2361], ["C", 0.8333, 0.5, 0.2361], ["C", 0.0, 0.8333, 0.2361], ["C", 0.0, 0.3333, 0.2361], ["H", 0.1667, 0.6667, 0.2597], ["H", 0.3333, 0.0, 0.2597], ["H", 0.1667, 0.1667, 0.2597], ["H", 0.3333, 0.5, 0.2597], ["H", 0.5, 0.8333, 0.2597], ["H", 0.5, 0.3333, 0.2597], ["H", 0.6667, 0.6667, 0.2597], ["H", 0.8333, 0.0, 0.2597], ["H", 0.6667, 0.1667, 0.2597], ["H", 0.8333, 0.5, 0.2597], ["H", 0.0, 0.8333, 0.2597], ["H", 0.0, 0.3333, 0.2597], ["O", 0.8124, 0.1464, 0.6379], ["O", 0.9521, 0.0688, 0.7709], ["O", 0.2546, 0.1143, 0.8022], ["Si", 0.44, 0.6024, 0.6636], ["N", 0.9726, 0.8177, 0.9152], ["N", 0.1602, 0.7028, 0.9112], ["Ti", 0.1818, 0.7383, 0.6795], ["Si", 0.6852, 0.3264, 0.9265], ["N", 0.3183, 0.0199, 0.7465], ["Si", 0.292, 0.0951, 0.6768], ["Ti", 0.9659, 0.8047, 0.6691], ["N", 0.816, 0.6644, 0.9636], ["Si", 0.7507, 0.0816, 0.9279], ["Si", 0.6162, 0.3269, 0.6788], ["N", 0.0317, 0.5039, 0.9606], ["O", 0.2518, 0.6456, 0.7921], ["O", 0.5123, 0.8339, 0.82], ["Si", 0.6619, 0.6622, 0.9519], ["Ti", 0.1772, 0.5997, 0.7535], ["Si", 0.7837, 0.9547, 0.8759], ["N", 0.3086, 0.1263, 0.6416], ["O", 0.8396, 0.6581, 0.8668], ["O", 0.6441, 0.7915, 0.873], ["Si", 0.358, 0.2153, 0.9279], ["O", 0.4563, 0.4009, 0.7976], ["Si", 0.9359, 0.4674, 0.6766], ["O", 0.1364, 0.8362, 0.9626], ["N", 0.6997, 0.0064, 0.688], ["O", 0.6681, 0.8573, 0.6386], ["O", 0.1145, 0.8394, 0.8648], ["O", 0.2829, 0.2714, 0.7514], ["Si", 0.5444, 0.3326, 0.873], ["O", 0.9221, 0.3052, 0.8351], ["Si", 0.7395, 0.1599, 0.7089], ["O", 0.0075, 0.5513, 0.8645], ["O", 0.8419, 0.6949, 0.64], ["O", 0.6446, 0.648, 0.9172], ["O", 0.8655, 0.8613, 0.6922], ["O", 0.8491, 0.1685, 0.7346], ["O", 0.536, 0.2914, 0.7522], ["O", 0.4064, 0.2317, 0.8529], ["O", 0.5251, 0.9995, 0.6404], ["O", 0.4992, 0.5313, 0.6395], ["O", 0.675, 0.329, 0.9624], ["O", 0.2979, 0.3146, 0.9152], ["Ti", 0.9503, 0.6488, 0.9348], ["Si", 0.7518, 0.2173, 0.8465], ["Si", 0.2472, 0.4091, 0.8962], ["N", 0.1779, 0.9127, 0.6916], ["O", 0.5883, 0.9335, 0.9212], ["N", 0.8608, 0.1792, 0.9586], ["Ti", 0.1156, 0.2512, 0.7673], ["O", 0.9594, 0.4667, 0.641], ["Si", 0.4723, 0.1482, 0.7308], ["O", 0.3614, 0.2033, 0.9638], ["N", 0.1301, 0.4063, 0.7433], ["O", 0.518, 0.5242, 0.7427], ["O", 0.001, 0.0159, 0.6416], ["O", 0.5213, 0.5156, 0.9654], ["O", 0.258, 0.7471, 0.7211], ["N", 0.1577, 0.3166, 0.8056], ["Si", 0.5089, 0.8417, 0.9507], ["Si", 0.0259, 0.3387, 0.9487], ["O", 0.2706, 0.7271, 0.8497], ["O", 0.2337, 0.0492, 0.9206], ["Si", 0.6732, 0.0036, 0.6518], ["O", 0.0289, 0.0056, 0.9632], ["N", 0.3508, 0.47, 0.6904], ["O", 0.5087, 0.9812, 0.9666], ["O", 0.3465, 0.6633, 0.6443], ["Si", 0.7981, 0.0283, 0.7566], ["O", 0.6411, 0.3386, 0.6429], ["Ti", 0.156, 0.3768, 0.7035], ["O", 0.5593, 0.4938, 0.8696], ["Ti", 0.3153, 0.2772, 0.8232], ["N", 0.9778, 0.6447, 0.6856], ["N", 0.8192, 0.4906, 0.9128], ["O", 0.0335, 0.6271, 0.7506], ["Ti", 0.1508, 0.839, 0.7352], ["N", 0.7751, 0.321, 0.6905], ["O", 0.1523, 0.8015, 0.6411], ["Si", 0.5577, 0.9899, 0.804], ["N", 0.6412, 0.8062, 0.9644], ["O", 0.3892, 0.5755, 0.8931], ["O", 0.1064, 0.8607, 0.7748], ["O", 0.1841, 0.1595, 0.6874], ["N", 0.7115, 0.3464, 0.8613], ["Si", 0.2671, 0.9902, 0.7832], ["N", 0.3751, 0.9369, 0.8006], ["Si", 0.0952, 0.9378, 0.9397], ["Si", 0.1867, 0.5994, 0.9349], ["O", 0.8458, 0.0325, 0.9082], ["O", 0.9987, 0.2213, 0.6839], ["O", 0.7322, 0.2117, 0.9145], ["O", 0.7265, 0.8811, 0.737], ["O", 0.099, 0.5038, 0.688], ["Si", 0.5597, 0.6287, 0.8867], ["N", 0.1263, 0.4282, 0.918], ["O", 0.6764, 0.0129, 0.7795], ["O", 0.1592, 0.308, 0.6391], ["O", 0.6191, 0.4701, 0.6928], ["N", 0.5217, 0.2783, 0.9103], ["Si", 0.9633, 0.8214, 0.8772], ["N", 0.5728, 0.7008, 0.6905], ["O", 0.7489, 0.0727, 0.8607], ["N", 0.1912, 0.3373, 0.8622], ["O", 0.5955, 0.1045, 0.7291], ["N", 0.4586, 0.1849, 0.694], ["N", 0.3404, 0.6897, 0.9582], ["Si", 0.0829, 0.1691, 0.6614], ["Si", 0.7159, 0.8621, 0.7013], ["Si", 0.3362, 0.7717, 0.8165], ["O", 0.9208, 0.9383, 0.8642], ["Si", 0.8464, 0.5114, 0.8748], ["O", 0.1497, 0.322, 0.9666], ["Si", 0.0821, 0.3284, 0.8362], ["Si", 0.1495, 0.7098, 0.8737], ["O", 0.6327, 0.1447, 0.8209], ["Si", 0.4508, 0.3748, 0.7621], ["Si", 0.5203, 0.5343, 0.7071]]}, "definitions": "The barrier for holes is the channel's valence edge less the insulator's, and that for electrons is the insulator's conduction edge less the channel's. By our own rule, the glass's valence edge passes over one filled level for every 20 anions, which in oxides usually puts it 0.2 to 0.7 eV under the highest, and with nitrogen can put it further. Its conduction edge passes over up to as many empty levels that are spread over fewer than ten atoms.", "run_times": ["r²SCAN and HSE06 on the channel's crystal (8 atoms): 8 s on 16 vCPUs (Intel Xeon).", "melt, quench and vibrations of the glass with PET-MAD, 6 runs (123 atoms): 1,747 to 1,955 s each on 4 vCPUs (AMD EPYC).", "r²SCAN relaxation of the glass in the DFT code, 6 runs (123 atoms): 165 to 798 s each on 16 vCPUs (Intel Xeon).", "levels of the glass in the DFT code, once with HSE06 and twice with dielectric-dependent PBE0, 6 runs (123 atoms): 426 to 1,666 s each on 16 vCPUs (Intel Xeon).", "melt and quench of the insulator on the channel with PET-MAD, 10 runs (288 atoms): 859 to 1,303 s each on 16 vCPUs (AMD EPYC, Intel Xeon).", "r²SCAN relaxation of the stack in the DFT code, 10 runs (384 atoms): 230 to 464 s each on 16 vCPUs (Intel Xeon)."]}